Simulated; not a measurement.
{"formula": "Ti2InN0.75C0.25", "space_group": "P6_3/mmc", "property": "random alloy", "of": {"alloy": "Ti2InN1-xCx", "x": 0.25}, "method": {"name": "r²SCAN on a special quasirandom cell of 64 atoms, at 0 K and without the entropy of mixing", "program": "The DFT code, and icet 4.0 for the arrangement", "known_error": "We have no test on such alloys, and in our tests on eight alloys of two metals, the mixing energy missed the measured or fitted one by 17 meV per atom on average, and by 48 in Cu–Au."}, "notes": ["Neither end member was found to have moments, and the cell was calculated without spin.", "The cell holds only 4 C atoms, so it is a rough stand-in for a random alloy.", "The distances are means over each shared site's 6 nearest atoms.", "Our list of phases has no other structure of this formula, so none was compared."], "structure": {"cell": {"a": 3.099, "c": 13.946}, "sites": [["Ti", "4f", "1/3", "2/3", 0.5786], ["In", "2c", "1/3", "2/3", 0.25], [{"N": 0.75, "C": 0.25}, "2a", 0, 0, 0]], "relaxed_in": "r²SCAN", "starting_structure": "one between the relaxed Ti2InN and Ti2InC, both begun in the structure of Ti2InN, which is a calculated one from the Materials Project"}, "values": {"mixing_energy_meV_per_atom": -10.5, "interaction_parameter_eV_per_shared_site": -0.224, "formation_energy_eV_per_atom": -1.117, "density_g_per_cm3": 6.42, "volume_Å3_per_atom": 14.5, "volume_above_vegards_law_percent": 0.2, "mean_nearest_neighbour_distances_Å": {"Ti–N": 2.09, "Ti–C": 2.11}}, "ground_state": {"method": "r²SCAN", "program": "dft", "energy_above_hull_meV_per_atom": 0}, "notes_on_the_results": {"notes": ["The mixing energy takes the end members on the cell's own k-points, and would be −10.4 meV per atom with them on their usual meshes. In our tests on small cells of metals, the k-points left errors of up to 4 meV per atom in the mixing energy.", "The structure is the supercell's average, in Ti2InN's symmetry, and the atoms lie up to 0.02 Å from its sites. A learned potential took the relaxation's first steps, and DFT finished it.", "The formation energy is relative to ω-Ti (lower in r²SCAN than its usual form), tetragonal In, graphite and N₂ molecules."]}, "run_times": {"this_property": ["r²SCAN single point, 16 runs: from 5 s (8 atoms, 432 k-points, light settings) to 16 s (16 atoms, 216 k-points, spin-polarised, light settings) on 4 vCPUs, summing to 2.6 min.", "r²SCAN single point, 3 runs: from 21 s (8 atoms, 864 k-points) to 2.8 min (64 atoms, 108 k-points) on 16 vCPUs (AMD EPYC), summing to 3.5 min.", "r²SCAN relaxation, 3 runs (8 atoms): from 14 s (432 k-points, 5 steps) to 53 s (1,024 k-points, 5 steps) on 4 vCPUs, summing to 93 s.", "r²SCAN relaxation (64 atoms, 60 k-points, 5 steps): 3.4 min on 16 vCPUs (AMD EPYC).", "r²SCAN single point with band energies, 2 runs (8 atoms, 507 k-points, bands at 164 k-points): 13 to 18 s each on 4 vCPUs.", "The learned potential PET-MAD, first guess at the structure, which DFT may not use (8 atoms): 13 s on 4 vCPUs (AMD EPYC).", "The learned potential PET-MAD, relaxations of the shaken end members, with the choice of their supercell (64 atoms): 34 s on 4 vCPUs (AMD EPYC).", "icet and the learned potential PET-MAD, search for a special quasirandom structure, and its relaxation to start DFT from (64 atoms): 27 s on 4 vCPUs (AMD EPYC).", "Together these used 2.2 vCPU-hours.", "Its runs, timed or not, include those on its pure end members."]}}